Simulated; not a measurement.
{"formula": "Ag14AuTe", "space_group": "Amm2", "property": "relaxed structure and formation energy", "method": {"name": "r²SCAN", "program": "dft", "known_error": "On alloys and other crystals with few anions or none in our tests, it missed measured formation enthalpies by 0.05 eV per atom and volumes by 1.5% on average. Its competing phases and elements may have used any of our builds. Put on one zero, their energies agreed within 0.13 meV per atom in nine of ten, but about one magnetic run in fifty ended in another state."}, "notes": ["A learned potential took the relaxation's first steps, and DFT finished it. No distortion of lower symmetry was looked for, except any that an order of spins or orbitals brings, so the crystal may be unstable against one.", "The values with spin–orbit coupling rest on a further run, with no atom moved. All the others leave it out.", "The hull is built from a list of measured and predicted phases of these elements, in the same method. Most of those were relaxed by a learned potential and then loosely by DFT, which in a few left the potential's cell as it was.", "In our tests the cohesive energies of 22 transition metals missed by 0.4 eV per atom on average, and a compound carries its elements' errors in proportion.", "The states at the Fermi level are averaged over about 0.1 eV.", "A label such as Ag1 counts that element's sites, in the structure's order.", "The formation energy is relative to fcc Ag, fcc Au and trigonal Te.", "Our list of phases has no other structure of this formula, so none was compared."], "values": {"formation_energy_eV_per_atom": 0.027, "energy_above_hull_meV_per_atom": 63, "cohesive_energy_eV_per_atom": 2.84, "band_gap_eV": 0.0, "states_at_fermi_level_per_eV_per_atom": 0.28, "unenhanced_sommerfeld_coefficient_mJ_per_K2_per_mol_of_atoms": 0.65, "density_g_per_cm3": 10.59, "volume_Å3_per_atom": 17.98, "magnetic_order": "none", "formation_energy_with_spin_orbit_eV_per_atom": 0.029, "band_gap_with_spin_orbit_eV": 0.0, "states_at_fermi_level_with_spin_orbit_per_eV_per_atom": 0.28, "dimensions_of_bonding": 3, "is_polar": true, "nearest_neighbours_Å": {"Ag–Ag": 2.86, "Ag–Au": 2.93, "Ag–Te": 2.93}, "neighbours": {"Ag1, Ag2 and Ag5": "12 Ag at 2.86 to 2.96 Å [anticuboctahedron]", "Ag3": "11 Ag at 2.86 to 3.01 Å and 1 Te at 3.00 Å", "Ag4": "11 Ag at 2.92 to 2.97 Å and 1 Au at 2.93 Å [cuboctahedron]", "Ag6": "8 Ag at 2.93 to 3.01 Å, 2 Te at 2.93 and 2.94 Å and 2 Au at 2.94 Å", "Ag7": "10 Ag at 2.86 to 3.00 Å, 1 Au at 3.01 Å and 1 Te at 3.03 Å", "Au": "10 Ag (2 at 2.93, 4 at 2.94 and 4 at 3.01 Å) and 2 Te at 2.95 Å", "Te": "10 Ag at 2.93 to 3.03 Å and 2 Au at 2.95 Å [TeAg₁₀Au₂ anticuboctahedron]"}, "lowest_mixture_of_other_formulas": [{"formula": "Ag8Au", "space_group": "I4/mmm", "share_of_atoms": 0.562, "formation_energy_eV_per_atom": -0.03, "structure_is_from": "Alexandria"}, {"formula": "Ag", "share_of_atoms": 0.25}, {"formula": "Ag2Te", "space_group": "P2_1/c", "share_of_atoms": 0.188, "formation_energy_eV_per_atom": -0.103, "structure_is_from": "our own calculations"}], "energy_above_that_mixture_meV_per_atom": 63}, "structure": {"cell": {"a": 9.608, "b": 5.892, "c": 10.167}, "sites": [["Ag", "2a", 0, 0, 0], ["Ag", "2a", 0, 0, 0.5004], ["Ag", "4c", 0.2413, 0, 0.1645], ["Ag", "4c", 0.2479, 0, 0.6671], ["Ag", "4d", 0, 0.2491, 0.75], ["Ag", "4e", 0.5, 0.2487, 0.0804], ["Ag", "8f", 0.2421, 0.2457, 0.9186], ["Au", "2b", 0.5, 0, 0.83], ["Te", "2b", 0.5, 0, 0.3304]], "relaxed_in": "r²SCAN", "before_relaxation": {"source": "a calculated one from the Alexandria database", "space_group": "Amm2", "cell": {"a": 9.63, "b": 6, "c": 10.297}, "sites": [["Ag", "2a", 0, 0, 0], ["Ag", "2a", 0, 0, 0.4997], ["Ag", "4c", 0.2425, 0, 0.1655], ["Ag", "4c", 0.2482, 0, 0.6679], ["Ag", "4d", 0, 0.2489, 0.7499], ["Ag", "4e", 0.5, 0.2489, 0.0825], ["Ag", "8f", 0.2433, 0.2457, 0.9192], ["Au", "2b", 0.5, 0, 0.8328], ["Te", "2b", 0.5, 0, 0.3319]]}}, "notes_on_the_results": {"notes": ["No lower state came from starting with parallel spins."]}, "run_times": {"relaxation_and_ground_state": ["The learned potential PET-MAD, first guess at the structure, which DFT may not use (16 atoms): 13 s on 4 vCPUs (Intel Xeon).", "r²SCAN single point, 2 runs (16 atoms): 28 s (32 k-points, spin-polarised) and 38 s (120 k-points, light settings) on 4 vCPUs (Intel Xeon).", "r²SCAN single point, 3 runs (16 atoms): from 28 s (120 k-points, spin-polarised, light settings) to 66 s (864 k-points) on 16 vCPUs (Intel Xeon), summing to 2.0 min.", "r²SCAN relaxation, 2 runs (16 atoms): 23 s (144 k-points, 5 steps) and 1.8 min (864 k-points, 4 steps) on 16 vCPUs (Intel Xeon).", "r²SCAN single point with band energies (16 atoms, 180 k-points, bands at 178 k-points): 54 s on 16 vCPUs (Intel Xeon).", "r²SCAN single point with density of states (16 atoms, 75 k-points, 600-point k-mesh for the density of states): 28 s on 16 vCPUs (Intel Xeon).", "r²SCAN+SOC single point with density of states (16 atoms, 75 k-points, 600-point k-mesh for the density of states): 3.1 min on 16 vCPUs (Intel Xeon).", "Together these used 2.4 vCPU-hours."]}}